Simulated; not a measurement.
{"formula": "YAgBi2S5", "space_group": "Cmc2_1", "property": "phonon spectrum", "method": {"name": "harmonic phonons by finite displacements in r²SCAN+rVV10", "program": "Our DFT code for the forces and phonopy 4.13 for the interpolation, with our own scripts for the force constants and sums", "known_error": "In our tests of r²SCAN, 11 of 136 crystals with a measured structure had an imaginary mode, and in 7 crystals whose lowest mode was at 20i to 73i cm⁻¹, VASP's lay within 9 cm⁻¹ of it."}, "notes": ["The LO–TO splitting is from Born charges and ε∞ found by perturbation theory in our DFT code with r²SCAN.", "The optical frequencies at Γ are without the shift of the longitudinal modes.", "The zone's boundary is listed only where a wave doubles the cell.", "A negative frequency is an imaginary one.", "Wavevectors q are in the reciprocal axes of the conventional cell. After ≡ comes the shortest equivalent one.", "The vibrations are calculated without spin–orbit coupling, which can shift them with such heavy atoms.", "The remaining notes are on the crystal's structure and ground state.", "The ground state's two gaps alone don't show whether spin–orbit coupling has inverted the bands.", "r²SCAN+rVV10 puts Cu's and Ag's filled d levels too high, so such a compound's gap is typically 0.6 to 1.1 eV too narrow, and can close.", "With spin–orbit coupling a gap in r²SCAN+rVV10 is usually too narrow, unless the bands are inverted, so it needn't be nearer the real one than the gap without."], "caution": "Some of these results are doubtful; see the notes after them.", "values": {"has_imaginary_modes": null, "highest_frequency_cm-1": 334, "optical_frequencies_at_gamma_cm-1": [11, 15, 22, 24, 27, 38, 41, 44, 50, 52, 65, 66, 72, 75, 79, 83, 85, 96, 102, 126, 129, 138, 145, 172, 174, 190, 197, 204, 204, 219, 221, 224, 225, 225, 229, 230, 233, 237, 245, 252, 262, 269, 272, 274, 282, 288, 299, 301, 308, 329, 330], "highest_longitudinal_frequency_at_gamma_cm-1": 334, "frequencies_at_zone_boundary_cm-1": {"q = (1/2, 1/2, 0)": [-5, 16, 32, 34, 49, 50, 51, 53, 58, 67, 70, 72, 75, 77, 85, 87, 97, 98, 109, 110, 114, 115, 131, 131, 158, 158, 182, 183, 189, 191, 202, 202, 215, 216, 228, 228, 231, 234, 234, 242, 243, 247, 252, 254, 271, 272, 276, 289, 294, 298, 318, 320, 324, 326], "q = (0, 0, 1/2)": [9, 9, 16, 16, 25, 25, 27, 27, 40, 40, 47, 47, 51, 51, 73, 73, 75, 75, 83, 83, 101, 101, 129, 129, 143, 143, 173, 173, 194, 194, 204, 204, 223, 223, 224, 224, 229, 229, 230, 230, 248, 248, 263, 263, 273, 273, 279, 279, 297, 297, 307, 307, 331, 331], "q = (1, 0, 0) ≡ (0, 1, 0)": [12, 15, 16, 18, 22, 26, 32, 38, 39, 44, 47, 50, 54, 60, 62, 66, 66, 85, 94, 97, 100, 105, 126, 126, 143, 147, 180, 183, 188, 192, 194, 196, 222, 223, 226, 227, 227, 229, 230, 238, 249, 254, 263, 267, 269, 272, 274, 276, 290, 300, 308, 317, 327, 331], "q = (1, 0, 1/2) ≡ (0, 1, 1/2)": [12, 12, 16, 16, 25, 25, 36, 36, 39, 39, 47, 47, 56, 56, 69, 69, 76, 76, 93, 93, 103, 103, 127, 127, 143, 143, 181, 181, 191, 191, 194, 194, 219, 219, 227, 227, 230, 230, 238, 238, 252, 252, 264, 264, 273, 273, 273, 273, 296, 296, 312, 312, 330, 330], "q = (1/2, 1/2, 1/2)": [12, 12, 33, 33, 50, 50, 55, 55, 60, 60, 70, 70, 77, 77, 85, 85, 98, 98, 110, 110, 115, 115, 131, 131, 157, 157, 183, 183, 191, 191, 206, 206, 210, 210, 228, 228, 232, 232, 238, 238, 245, 245, 256, 256, 271, 271, 280, 280, 297, 297, 321, 321, 323, 323]}, "dispersion_cm-1": {"(ζ, 0, 0)": {"ζ = 0": [0, 0, 0, 11, 15, 21, 25, 27, 38, 44, 47, 50, 52, 66, 72, 74, 75, 79, 83, 85, 96, 102, 125, 129, 138, 145, 172, 190, 197, 203, 205, 219, 221, 221, 225, 225, 225, 230, 233, 237, 245, 252, 262, 269, 272, 274, 282, 288, 290, 299, 301, 308, 329, 330], "ζ = 1/2*": [-5, 16, 32, 34, 50, 50, 51, 53, 57, 68, 69, 72, 76, 76, 85, 87, 97, 98, 109, 110, 114, 115, 131, 131, 158, 158, 182, 183, 189, 191, 202, 202, 214, 217, 228, 230, 230, 233, 235, 240, 245, 246, 253, 253, 270, 272, 276, 288, 293, 299, 317, 320, 324, 326], "ζ = 5/6*": [-14, 3, 28, 34, 37, 39, 43, 49, 50, 50, 56, 57, 59, 64, 70, 71, 94, 96, 101, 102, 105, 114, 124, 126, 138, 140, 184, 187, 196, 198, 205, 210, 211, 215, 222, 228, 233, 235, 239, 246, 248, 255, 261, 261, 264, 267, 274, 279, 296, 298, 305, 310, 326, 328], "ζ = 1": [12, 15, 16, 18, 22, 26, 32, 38, 39, 44, 47, 50, 54, 60, 62, 66, 66, 85, 94, 97, 100, 105, 126, 126, 143, 147, 180, 183, 188, 192, 194, 196, 222, 223, 226, 227, 227, 229, 230, 238, 249, 254, 263, 267, 269, 272, 274, 276, 290, 300, 308, 317, 327, 331]}, "(0, ζ, 0)": {"ζ = 0": [0, 0, 0, 11, 15, 24, 27, 28, 38, 41, 44, 50, 52, 65, 66, 72, 75, 79, 85, 92, 99, 102, 127, 129, 138, 150, 172, 174, 193, 197, 203, 205, 219, 224, 225, 225, 229, 230, 231, 237, 245, 252, 254, 269, 269, 272, 274, 284, 288, 301, 305, 317, 329, 330], "ζ = 1/2*": [11, 12, 14, 18, 21, 23, 26, 27, 41, 42, 46, 49, 54, 63, 65, 66, 72, 85, 88, 94, 99, 104, 126, 128, 142, 148, 175, 178, 190, 196, 198, 201, 221, 222, 225, 227, 229, 230, 230, 237, 250, 253, 256, 268, 270, 272, 274, 280, 290, 301, 306, 317, 328, 331], "ζ = 1": [12, 15, 16, 18, 22, 26, 32, 38, 39, 44, 47, 50, 54, 60, 62, 66, 66, 85, 94, 97, 100, 105, 126, 126, 143, 147, 180, 183, 188, 192, 194, 196, 222, 223, 226, 227, 227, 229, 230, 238, 249, 254, 263, 267, 269, 272, 274, 276, 290, 300, 308, 317, 327, 331]}, "(0, 0, ζ)": {"ζ = 0": [0, 0, 0, 11, 19, 21, 24, 27, 38, 41, 44, 50, 52, 65, 66, 72, 75, 81, 83, 85, 96, 102, 125, 135, 138, 145, 172, 174, 190, 198, 203, 205, 221, 224, 224, 225, 228, 229, 230, 233, 245, 251, 262, 263, 272, 274, 275, 282, 296, 299, 307, 308, 329, 334], "ζ = 1/4*": [5, 11, 11, 15, 22, 23, 24, 26, 36, 43, 46, 49, 50, 61, 68, 72, 74, 82, 82, 82, 99, 102, 126, 132, 140, 145, 173, 174, 191, 197, 204, 204, 222, 224, 224, 224, 228, 229, 230, 232, 246, 250, 262, 263, 272, 274, 277, 281, 296, 298, 307, 308, 329, 333], "ζ = 1/2": [9, 9, 16, 16, 25, 25, 27, 27, 40, 40, 47, 47, 51, 51, 73, 73, 75, 75, 83, 83, 101, 101, 129, 129, 143, 143, 173, 173, 194, 194, 204, 204, 223, 223, 224, 224, 229, 229, 230, 230, 248, 248, 263, 263, 273, 273, 279, 279, 297, 297, 307, 307, 331, 331]}}, "density_of_states": {"bin_width_cm-1": 20, "percent_of_modes": [3, 6, 9, 9, 6, 5, 6, 2, 0, 7, 7, 11, 7, 7, 5, 4, 4], "percent_imaginary": 1.2}, "mean_frequency_cm-1": null, "zero_point_energy_meV_per_atom": null, "vibrational_entropy_J_per_K_mol_atoms": null, "isochoric_heat_capacity_J_per_K_mol_atoms": null}, "structure": {"cell": {"a": 4.001, "b": 17.246, "c": 12.739}, "sites": [["Ag", "4a", 0, 0.0488, 0], ["Y", "4a", 0, 0.2949, 0.4636], ["Bi", "4a", 0, 0.3635, 0.7813], ["Bi", "4a", 0, 0.3932, 0.1983], ["S", "4a", 0, -0.0064, 0.1751], ["S", "4a", 0, 0.1368, 0.4231], ["S", "4a", 0, 0.1953, 0.1046], ["S", "4a", 0, 0.2141, 0.8092], ["S", "4a", 0, 0.4433, 0.3885]], "relaxed_in": "r²SCAN+rVV10", "starting_structure": "a calculated one from the Alexandria database"}, "ground_state": {"method": "r²SCAN+rVV10", "program": "our DFT code", "energy_above_hull_meV_per_atom": 62, "magnetic_order": "none"}, "notes_on_the_results": {"notes": ["The force constants are from frozen waves at 6 distinct wavevectors, on a superlattice that is at least 8 Å across. One more wave was calculated, where the interpolation was imaginary.", "It isn't settled whether any mode is imaginary. The lowest calculated mode is 5i cm⁻¹ at q = (1/2, 1/2, 0). That mode's stiffness is within the calculation's noise of zero. It has 95% of its kinetic energy on Ag. Ag moves furthest.", "The sums over the modes don't count as values, since they need every mode to be real, which is in doubt. With every imaginary mode, which is 1.2% of all, taken as a real one of the same size, the sums over the zone give a mean frequency of 165 cm⁻¹, a zero-point energy of 30.6 meV per atom, and at 298 K an entropy of 38.7 and a heat capacity of 23.3 J/(K·mol of atoms). The lowest gap in the spectrum runs from 159 to 172 cm⁻¹.", "The dispersion's lines are in the reciprocal axes of the conventional cell, and run from Γ up to the wave that doubles the primitive cell. A point with * is interpolated, which is least sure for the lowest branches, and can make a real mode imaginary. At ζ = 0 the longitudinal modes have their shift for that direction. On a superlattice under 10 Å across, a low mode with * can be off by half or more, as one was in our test of HfVGe. A mode with * that lies below the lowest calculated one may be the interpolation's own error. Here the interpolation may well make the lowest modes too soft.", "The remaining notes are on the crystal's structure and ground state.", "The crystal's relaxation moved far from the starting structure."]}, "run_times": {"this_property": ["Our DFT code, r²SCAN+rVV10 single point, 174 runs: from 13 s (18 atoms, 128 k-points) to 8.0 min (54 atoms, 48 k-points) on 16 vCPUs, summing to 7.1 h.", "Our DFT code, r²SCAN DFPT permittivity and Born charges with their ground state (18 atoms, 81 k-points, 300-point k-mesh for the density and further k-points of its own for the field's response): 3.4 min on 16 vCPUs (Intel Xeon).", "phonopy, phonon spectrum and thermal properties from given force constants (18 atoms): 5 s on 4 vCPUs (AMD EPYC).", "phonopy, phonon density of states from given force constants (18 atoms): 3 s on 4 vCPUs (AMD EPYC).", "phonopy, phonon dispersion from given force constants (18 atoms): 2 s on 4 vCPUs (AMD EPYC).", "Together these used 114 vCPU-hours."]}}